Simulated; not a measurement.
{"material": "monolayer WSSe (Se side down) on Mo(111)", "family": "contacts to monolayer semiconductors", "design": {"channel": "Se-down-WSSe", "contact": "Mo", "face": "(111)"}, "system": "monolayer WSSe (Se side down) on Mo(111)", "channel": "WSSe (Se side down)", "contact": "Mo", "contact_structure": "bcc", "contact_face": "(111)", "method": "One unstrained sheet on a slab of the contact, relaxed in r²SCAN+rVV10 by our DFT code, with 0.1 eV of Gaussian smearing, from a structure that the learned potential PET-MAD had chosen and relaxed. The free sheet's HSE06 band edges, with spin–orbit shifts from r²SCAN in VASP, are placed by the electrostatic potential at the sheet's innermost atoms. The values are the cells' weighted mean.", "check_against_measurements": {"summary": "Against published spectra of 18 monolayers on clean conductors (such as those of Bruix et al.), hole barriers were 0.20 eV off (root mean square, and 0.64 at worst), and the change from one channel to another 0.13 eV off, while three monolayer transistors' electron barriers (Xing et al. and Liu et al.) were 0.16 to 0.63 eV under the calculated ones. The change from one contact to another is much less sure: in those spectra it was 0.23 eV off, no better than predicting no change (0.20), and in devices, mostly of thicker flakes that were calculated as one sheet, it was 0.34 eV off against 0.42, a gain that rests on one laboratory's series, with only 5 of 14 large calculated changes measured at half their size or more. One more measured contact gave no result, as its relaxation didn't settle. A later comparison, with one spectrum each of MoSSe, WSSe, PtTe₂, phosphorene, arsenene and PbI₂ (such as that of Sakano et al.), was worse: their hole barriers were 0.38 eV off (0.73 for phosphorene), and a change of channel 0.41 eV, against 0.73 for predicting none. Beyond those, only the dichalcogenides of Mo and W, PtSe₂, InSe and GaSe were compared. The other properties, the metallic compounds and most of the other contacts weren't.", "properties": {"electron barrier": {"bar": "missed, with an error of 0.23 eV in a change of contact in spectra, against 0.20 for predicting no change, though it met the bar in devices and, over all the spectra, for a change of channel", "least_change_taken_as_resolved": "0.45 eV"}, "hole barrier": {"bar": "missed, with an error of 0.23 eV in a change of contact in spectra, against 0.20 for predicting no change, though it met the bar in devices and, over all the spectra, for a change of channel", "least_change_taken_as_resolved": "0.45 eV"}}, "failed": {"a barrier's change between two contacts, against spectra": "an error in a change of 0.23 eV, against a bar of 0.40 and 0.20 for predicting no change, though it beat that against devices"}}, "limits": "This is an ideal, clean and static contact to an undoped sheet, unlike a metal that is evaporated straight onto one. The free sheet's edges are moved rigidly, which leaves out the contact's screening of the gap and the mixing of their states. Barriers read from transistors can be far lower. Only pure Fe, Co and Ni have spin, and no charge density wave is looked for. The sheet can shift one thin slab's work function by up to about 0.3 eV.", "notes": ["its edges are moved with the potential at its middle, so once carriers enter a band that lies on one side, the barriers can be off by about 0.3 eV"], "caution": "Some of these results are doubtful; see the notes after them.", "definitions": "The electron barrier is the sheet's conduction edge less the Fermi level, and the hole barrier the Fermi level less its valence edge. The spacing is between the two facing planes of atoms. The work of separation parts the two without letting either relax.", "free_sheet": {"structure": "Janus 2H", "lattice_A": [3.233, 3.233], "ionisation_energy_eV": 5.216, "electron_affinity_eV": 3.286}, "values": {"electron_barrier_eV": 0.725, "hole_barrier_eV": 1.205, "work_function_of_slab_underside_eV": 4.076, "vacuum_level_change_on_adding_sheet_eV": 0.645, "rigid_work_of_separation_J_per_m2": 1.101, "spacing_between_outer_planes_A": 2.288}, "cells": [{"contact_thickness": "9 planes", "contact_strains": [-0.009, -0.009], "area_A2": 117.67, "weight": 0.5, "values": {"electron_barrier_eV": 0.739, "hole_barrier_eV": 1.191, "work_function_of_slab_underside_eV": 4.015, "vacuum_level_change_on_adding_sheet_eV": 0.717, "rigid_work_of_separation_J_per_m2": 1.126, "spacing_between_outer_planes_A": 2.272}, "largest_force_eV_per_A": 0.026, "structure_from_learned_potential": {"cell_A": [[-3.233, 11.199, 0.0], [-8.082, -8.4, 0.0], [0.0, 0.0, 26.529]], "symbols": ["W", "S", "Se", "W", "S", "Se", "W", "S", "Se", "W", "S", "Se", "W", "S", "Se", "W", "S", "Se", "W", "S", "Se", "W", "S", "Se", "W", "S", "Se", "W", "S", "Se", "W", "S", "Se", "W", "S", "Se", "W", "S", "Se", "Mo", "Mo", "Mo", "Mo", "Mo", "Mo", "Mo", "Mo", "Mo", "Mo", "Mo", "Mo", "Mo", "Mo", "Mo", "Mo", "Mo", "Mo", "Mo", "Mo", "Mo", "Mo", "Mo", "Mo", "Mo", "Mo", "Mo", "Mo", "Mo", "Mo", "Mo", "Mo", "Mo", "Mo", "Mo", "Mo", "Mo", "Mo", "Mo", "Mo", "Mo", "Mo", "Mo", "Mo", "Mo", "Mo", "Mo", "Mo", "Mo", "Mo", "Mo", "Mo", "Mo", "Mo", "Mo", "Mo", "Mo", "Mo", "Mo", "Mo", "Mo", "Mo", "Mo"], "positions_A": [[-13.864, -0.4, 17.917], [-13.862, 1.47, 19.421], [-13.819, 1.435, 16.101], [-15.454, 2.389, 17.869], [-15.437, 4.212, 19.442], [-15.48, 4.303, 16.127], [-17.067, 5.168, 17.961], [-17.068, 7.032, 19.516], [-17.114, 7.044, 16.281], [-12.242, 2.398, 17.913], [-12.243, 4.228, 19.475], [-12.162, 4.272, 16.196], [-13.831, 5.134, 17.921], [-13.837, 7.013, 19.476], [-13.834, 7.079, 16.318], [-15.483, 7.977, 17.982], [-15.486, 9.874, 19.483], [-15.44, 9.832, 16.276], [-10.598, 5.168, 17.987], [-10.574, 7.061, 19.507], [-10.59, 7.031, 16.295], [-12.196, 7.98, 17.992], [-12.212, 9.874, 19.489], [-12.227, 9.858, 16.328], [-13.863, 10.818, 17.974], [-13.88, 12.673, 19.493], [-13.805, 12.684, 16.25], [-7.375, 5.191, 17.996], [-7.359, 7.084, 19.486], [-7.386, 6.992, 16.215], [-8.956, 7.998, 17.947], [-8.948, 9.874, 19.449], [-9.038, 9.835, 16.162], [-10.572, 10.816, 17.959], [-10.584, 12.649, 19.509], [-10.626, 12.698, 16.252], [-12.22, 13.594, 17.996], [-12.223, 15.452, 19.529], [-12.204, 15.447, 16.297], [0.006, -0.013, 13.955], [-2.539, 3.598, 13.871], [-4.358, -0.406, 14.119], [-6.246, -4.4, 13.901], [-5.094, 7.195, 13.89], [-6.916, 3.21, 13.922], [-8.78, -0.796, 13.855], [-9.013, 1.733, 13.143], [-8.32, -5.87, 13.154], [-2.091, -1.453, 13.191], [-7.154, 5.733, 13.14], [-2.774, 6.132, 13.146], [-4.622, 2.092, 13.18], [-6.44, -1.854, 13.187], [-6.697, 0.667, 12.312], [-9.237, 4.266, 12.312], [-3.002, 8.666, 12.312], [-4.85, 4.666, 12.312], [-8.544, -3.333, 12.312], [-2.309, 1.067, 12.312], [-4.157, -2.933, 12.312], [-4.388, -0.4, 11.346], [-6.928, 3.2, 11.346], [-8.775, -0.8, 11.346], [-2.54, 3.6, 11.346], [-6.235, -4.4, 11.346], [-8.082, -8.4, 11.346], [-5.08, 7.2, 11.346], [-2.078, -1.467, 10.437], [-4.619, 2.133, 10.437], [-6.466, -1.867, 10.437], [-8.313, -5.866, 10.437], [-7.159, 5.733, 10.437], [-9.006, 1.733, 10.437], [-2.771, 6.133, 10.437], [-3.002, 8.666, 9.499], [-2.309, 1.067, 9.499], [-4.157, -2.933, 9.499], [-9.237, 4.266, 9.499], [-4.85, 4.666, 9.499], [-6.697, 0.667, 9.499], [-8.544, -3.333, 9.499], [-8.775, -0.8, 8.5], [0.0, 0.0, 8.5], [-5.08, 7.2, 8.5], [-6.928, 3.2, 8.5], [-2.54, 3.6, 8.5], [-4.388, -0.4, 8.5], [-6.235, -4.4, 8.5], [-6.466, -1.867, 7.721], [-9.006, 1.733, 7.721], [-2.771, 6.133, 7.721], [-4.619, 2.133, 7.721], [-8.313, -5.866, 7.721], [-2.078, -1.467, 7.721], [-7.159, 5.733, 7.721], [-4.157, -2.933, 7.0], [-6.697, 0.667, 7.0], [-8.544, -3.333, 7.0], [-2.309, 1.067, 7.0], [-9.237, 4.266, 7.0], [-3.002, 8.666, 7.0], [-4.85, 4.666, 7.0]]}, "structure_after_dft": {"cell_A": [[-3.233, 11.199, 0.0], [-8.082, -8.4, 0.0], [0.0, 0.0, 26.529]], "symbols": ["W", "S", "Se", "W", "S", "Se", "W", "S", "Se", "W", "S", "Se", "W", "S", "Se", "W", "S", "Se", "W", "S", "Se", "W", "S", "Se", "W", "S", "Se", "W", "S", "Se", "W", "S", "Se", "W", "S", "Se", "W", "S", "Se", "Mo", "Mo", "Mo", "Mo", "Mo", "Mo", "Mo", "Mo", "Mo", "Mo", "Mo", "Mo", "Mo", "Mo", "Mo", "Mo", "Mo", "Mo", "Mo", "Mo", "Mo", "Mo", "Mo", "Mo", "Mo", "Mo", "Mo", "Mo", "Mo", "Mo", "Mo", "Mo", "Mo", "Mo", "Mo", "Mo", "Mo", "Mo", "Mo", "Mo", "Mo", "Mo", "Mo", "Mo", "Mo", "Mo", "Mo", "Mo", "Mo", "Mo", "Mo", "Mo", "Mo", "Mo", "Mo", "Mo", "Mo", "Mo", "Mo", "Mo", "Mo", "Mo", "Mo"], "positions_A": [[-13.896, -0.396, 17.915], [-13.884, 1.458, 19.449], [-13.844, 1.46, 16.147], [-15.48, 2.401, 17.923], [-15.462, 4.244, 19.453], [-15.508, 4.294, 16.134], [-17.088, 5.175, 17.947], [-17.107, 7.046, 19.479], [-17.128, 7.05, 16.229], [-12.262, 2.4, 17.948], [-12.252, 4.26, 19.466], [-12.191, 4.26, 16.168], [-13.856, 5.153, 17.906], [-13.872, 7.03, 19.46], [-13.863, 7.093, 16.274], [-15.507, 7.987, 17.958], [-15.502, 9.875, 19.46], [-15.456, 9.851, 16.254], [-10.612, 5.172, 17.958], [-10.6, 7.063, 19.473], [-10.631, 7.046, 16.252], [-12.233, 7.986, 17.972], [-12.228, 9.882, 19.464], [-12.257, 9.845, 16.279], [-13.869, 10.823, 17.955], [-13.874, 12.68, 19.481], [-13.845, 12.692, 16.222], [-7.412, 5.193, 17.956], [-7.395, 7.07, 19.462], [-7.413, 7.008, 16.147], [-8.988, 8.01, 17.93], [-9.001, 9.877, 19.452], [-9.044, 9.85, 16.156], [-10.598, 10.827, 17.922], [-10.625, 12.665, 19.472], [-10.654, 12.711, 16.181], [-12.244, 13.616, 17.96], [-12.242, 15.464, 19.502], [-12.234, 15.459, 16.22], [-0.007, -0.007, 13.955], [-2.525, 3.583, 13.861], [-4.372, -0.395, 14.086], [-6.234, -4.382, 13.924], [-5.103, 7.189, 13.9], [-6.912, 3.19, 13.952], [-8.767, -0.776, 13.849], [-9.016, 1.747, 13.135], [-8.292, -5.86, 13.146], [-2.09, -1.462, 13.207], [-7.161, 5.712, 13.139], [-2.78, 6.131, 13.147], [-4.621, 2.123, 13.188], [-6.455, -1.854, 13.176], [-6.697, 0.667, 12.31], [-9.237, 4.266, 12.31], [-3.002, 8.666, 12.31], [-4.85, 4.666, 12.31], [-8.544, -3.333, 12.31], [-2.309, 1.067, 12.31], [-4.157, -2.933, 12.31], [-4.388, -0.4, 11.359], [-6.928, 3.2, 11.359], [-8.775, -0.8, 11.359], [-2.54, 3.6, 11.359], [-6.235, -4.4, 11.359], [-8.082, -8.4, 11.359], [-5.08, 7.2, 11.359], [-2.078, -1.467, 10.433], [-4.619, 2.133, 10.433], [-6.466, -1.867, 10.433], [-8.313, -5.866, 10.433], [-7.159, 5.733, 10.433], [-9.006, 1.733, 10.433], [-2.771, 6.133, 10.433], [-3.002, 8.666, 9.514], [-2.309, 1.067, 9.514], [-4.157, -2.933, 9.514], [-9.237, 4.266, 9.514], [-4.85, 4.666, 9.514], [-6.697, 0.667, 9.514], [-8.544, -3.333, 9.514], [-8.775, -0.8, 8.524], [0.0, 0.0, 8.524], [-5.08, 7.2, 8.524], [-6.928, 3.2, 8.524], [-2.54, 3.6, 8.524], [-4.388, -0.4, 8.524], [-6.235, -4.4, 8.524], [-6.466, -1.867, 7.766], [-9.006, 1.733, 7.766], [-2.771, 6.133, 7.766], [-4.619, 2.133, 7.766], [-8.313, -5.866, 7.766], [-2.078, -1.467, 7.766], [-7.159, 5.733, 7.766], [-4.157, -2.933, 7.026], [-6.697, 0.667, 7.026], [-8.544, -3.333, 7.026], [-2.309, 1.067, 7.026], [-9.237, 4.266, 7.026], [-3.002, 8.666, 7.026], [-4.85, 4.666, 7.026]]}}, {"contact_thickness": "10 planes", "contact_strains": [-0.009, -0.009], "area_A2": 117.67, "weight": 0.5, "values": {"electron_barrier_eV": 0.712, "hole_barrier_eV": 1.218, "work_function_of_slab_underside_eV": 4.137, "vacuum_level_change_on_adding_sheet_eV": 0.572, "rigid_work_of_separation_J_per_m2": 1.076, "spacing_between_outer_planes_A": 2.304}, "largest_force_eV_per_A": 0.04, "structure_from_learned_potential": {"cell_A": [[-3.233, 11.199, 0.0], [-8.082, -8.4, 0.0], [0.0, 0.0, 27.451]], "symbols": ["W", "S", "Se", "W", "S", "Se", "W", "S", "Se", "W", "S", "Se", "W", "S", "Se", "W", "S", "Se", "W", "S", "Se", "W", "S", "Se", "W", "S", "Se", "W", "S", "Se", "W", "S", "Se", "W", "S", "Se", "W", "S", "Se", "Mo", "Mo", "Mo", "Mo", "Mo", "Mo", "Mo", "Mo", "Mo", "Mo", "Mo", "Mo", "Mo", "Mo", "Mo", "Mo", "Mo", "Mo", "Mo", "Mo", "Mo", "Mo", "Mo", "Mo", "Mo", "Mo", "Mo", "Mo", "Mo", "Mo", "Mo", "Mo", "Mo", "Mo", "Mo", "Mo", "Mo", "Mo", "Mo", "Mo", "Mo", "Mo", "Mo", "Mo", "Mo", "Mo", "Mo", "Mo", "Mo", "Mo", "Mo", "Mo", "Mo", "Mo", "Mo", "Mo", "Mo", "Mo", "Mo", "Mo", "Mo", "Mo", "Mo", "Mo", "Mo", "Mo", "Mo", "Mo", "Mo", "Mo"], "positions_A": [[-10.839, -5.805, 18.878], [-10.844, -3.936, 20.415], [-10.84, -3.905, 17.202], [-12.477, -3.016, 18.896], [-12.478, -1.122, 20.409], [-12.467, -1.126, 17.231], [-14.113, -0.173, 18.887], [-14.095, 1.688, 20.413], [-14.074, 1.666, 17.124], [-9.21, -3.007, 18.899], [-9.215, -1.109, 20.401], [-9.236, -1.121, 17.242], [-10.859, -0.16, 18.903], [-10.868, 1.692, 20.43], [-10.84, 1.712, 17.207], [-12.487, 2.628, 18.886], [-12.478, 4.475, 20.428], [-12.42, 4.496, 17.156], [-7.577, -0.156, 18.878], [-7.602, 1.679, 20.431], [-7.637, 1.722, 17.161], [-9.226, 2.623, 18.913], [-9.23, 4.48, 20.451], [-9.231, 4.489, 17.216], [-10.846, 5.408, 18.916], [-10.834, 7.288, 20.437], [-10.811, 7.254, 17.207], [-4.378, -0.19, 18.87], [-4.373, 1.668, 20.408], [-4.383, 1.695, 17.132], [-5.999, 2.601, 18.891], [-5.992, 4.461, 20.434], [-6.038, 4.47, 17.187], [-7.618, 5.41, 18.914], [-7.614, 7.29, 20.436], [-7.632, 7.24, 17.175], [-9.211, 8.223, 18.897], [-9.216, 10.097, 20.411], [-9.236, 10.062, 17.126], [0.009, -0.006, 14.801], [-2.526, 3.584, 14.776], [-4.384, -0.393, 14.946], [-6.247, -4.385, 14.807], [-5.085, 7.199, 14.75], [-6.913, 3.22, 14.823], [-8.766, -0.791, 14.75], [-9.001, 1.733, 14.04], [-8.312, -5.864, 14.032], [-2.087, -1.453, 14.068], [-7.157, 5.735, 14.03], [-2.766, 6.13, 14.04], [-4.622, 2.117, 14.071], [-6.44, -1.854, 14.061], [-6.697, 0.667, 13.218], [-9.237, 4.266, 13.218], [-3.002, 8.666, 13.218], [-4.85, 4.666, 13.218], [-8.544, -3.333, 13.218], [-2.309, 1.067, 13.218], [-4.157, -2.933, 13.218], [-4.388, -0.4, 12.269], [-6.928, 3.2, 12.269], [-8.775, -0.8, 12.269], [-2.54, 3.6, 12.269], [-6.235, -4.4, 12.269], [-8.082, -8.4, 12.269], [-5.08, 7.2, 12.269], [-2.078, -1.467, 11.325], [-4.619, 2.133, 11.325], [-6.466, -1.867, 11.325], [-8.313, -5.866, 11.325], [-7.159, 5.733, 11.325], [-9.006, 1.733, 11.325], [-2.771, 6.133, 11.325], [-3.002, 8.666, 10.408], [-2.309, 1.067, 10.408], [-4.157, -2.933, 10.408], [-9.237, 4.266, 10.408], [-4.85, 4.666, 10.408], [-6.697, 0.667, 10.408], [-8.544, -3.333, 10.408], [-8.775, -0.8, 9.484], [0.0, 0.0, 9.484], [-5.08, 7.2, 9.484], [-6.928, 3.2, 9.484], [-2.54, 3.6, 9.484], [-4.388, -0.4, 9.484], [-6.235, -4.4, 9.484], [-6.466, -1.867, 8.46], [-9.006, 1.733, 8.46], [-2.771, 6.133, 8.46], [-4.619, 2.133, 8.46], [-8.313, -5.866, 8.46], [-2.078, -1.467, 8.46], [-7.159, 5.733, 8.46], [-4.157, -2.933, 7.713], [-6.697, 0.667, 7.713], [-8.544, -3.333, 7.713], [-2.309, 1.067, 7.713], [-9.237, 4.266, 7.713], [-3.002, 8.666, 7.713], [-4.85, 4.666, 7.713], [-5.08, 7.2, 7.0], [-4.388, -0.4, 7.0], [-6.235, -4.4, 7.0], [-3.233, 11.199, 7.0], [-6.928, 3.2, 7.0], [-8.775, -0.8, 7.0], [-2.54, 3.6, 7.0]]}, "structure_after_dft": {"cell_A": [[-3.233, 11.199, 0.0], [-8.082, -8.4, 0.0], [0.0, 0.0, 27.451]], "symbols": ["W", "S", "Se", "W", "S", "Se", "W", "S", "Se", "W", "S", "Se", "W", "S", "Se", "W", "S", "Se", "W", "S", "Se", "W", "S", "Se", "W", "S", "Se", "W", "S", "Se", "W", "S", "Se", "W", "S", "Se", "W", "S", "Se", "Mo", "Mo", "Mo", "Mo", "Mo", "Mo", "Mo", "Mo", "Mo", "Mo", "Mo", "Mo", "Mo", "Mo", "Mo", "Mo", "Mo", "Mo", "Mo", "Mo", "Mo", "Mo", "Mo", "Mo", "Mo", "Mo", "Mo", "Mo", "Mo", "Mo", "Mo", "Mo", "Mo", "Mo", "Mo", "Mo", "Mo", "Mo", "Mo", "Mo", "Mo", "Mo", "Mo", "Mo", "Mo", "Mo", "Mo", "Mo", "Mo", "Mo", "Mo", "Mo", "Mo", "Mo", "Mo", "Mo", "Mo", "Mo", "Mo", "Mo", "Mo", "Mo", "Mo", "Mo", "Mo", "Mo", "Mo", "Mo", "Mo", "Mo"], "positions_A": [[-10.826, -5.813, 18.852], [-10.84, -3.947, 20.399], [-10.837, -3.891, 17.188], [-12.473, -3.007, 18.889], [-12.476, -1.116, 20.398], [-12.433, -1.119, 17.208], [-14.106, -0.176, 18.86], [-14.082, 1.683, 20.388], [-14.049, 1.662, 17.091], [-9.202, -3.007, 18.9], [-9.192, -1.111, 20.398], [-9.239, -1.135, 17.216], [-10.837, -0.166, 18.906], [-10.852, 1.706, 20.41], [-10.815, 1.693, 17.18], [-12.472, 2.63, 18.865], [-12.46, 4.477, 20.401], [-12.396, 4.499, 17.096], [-7.569, -0.164, 18.853], [-7.596, 1.675, 20.407], [-7.622, 1.72, 17.123], [-9.209, 2.639, 18.897], [-9.217, 4.482, 20.44], [-9.216, 4.49, 17.16], [-10.821, 5.399, 18.897], [-10.812, 7.279, 20.416], [-10.807, 7.264, 17.178], [-4.368, -0.19, 18.856], [-4.352, 1.662, 20.39], [-4.38, 1.698, 17.095], [-5.98, 2.597, 18.886], [-5.993, 4.461, 20.416], [-6.022, 4.472, 17.153], [-7.617, 5.406, 18.896], [-7.6, 7.283, 20.412], [-7.624, 7.233, 17.112], [-9.194, 8.226, 18.883], [-9.204, 10.1, 20.394], [-9.232, 10.045, 17.09], [-0.02, -0.001, 14.84], [-2.519, 3.567, 14.811], [-4.39, -0.387, 14.961], [-6.229, -4.38, 14.861], [-5.115, 7.189, 14.782], [-6.906, 3.199, 14.866], [-8.741, -0.769, 14.768], [-9.011, 1.75, 14.068], [-8.294, -5.861, 14.062], [-2.093, -1.46, 14.101], [-7.166, 5.721, 14.051], [-2.77, 6.124, 14.07], [-4.618, 2.121, 14.113], [-6.45, -1.86, 14.095], [-6.697, 0.667, 13.251], [-9.237, 4.266, 13.251], [-3.002, 8.666, 13.251], [-4.85, 4.666, 13.251], [-8.544, -3.333, 13.251], [-2.309, 1.067, 13.251], [-4.157, -2.933, 13.251], [-4.388, -0.4, 12.283], [-6.928, 3.2, 12.283], [-8.775, -0.8, 12.283], [-2.54, 3.6, 12.283], [-6.235, -4.4, 12.283], [-8.082, -8.4, 12.283], [-5.08, 7.2, 12.283], [-2.078, -1.467, 11.419], [-4.619, 2.133, 11.419], [-6.466, -1.867, 11.419], [-8.313, -5.866, 11.419], [-7.159, 5.733, 11.419], [-9.006, 1.733, 11.419], [-2.771, 6.133, 11.419], [-3.002, 8.666, 10.417], [-2.309, 1.067, 10.417], [-4.157, -2.933, 10.417], [-9.237, 4.266, 10.417], [-4.85, 4.666, 10.417], [-6.697, 0.667, 10.417], [-8.544, -3.333, 10.417], [-8.775, -0.8, 9.544], [0.0, 0.0, 9.544], [-5.08, 7.2, 9.544], [-6.928, 3.2, 9.544], [-2.54, 3.6, 9.544], [-4.388, -0.4, 9.544], [-6.235, -4.4, 9.544], [-6.466, -1.867, 8.518], [-9.006, 1.733, 8.518], [-2.771, 6.133, 8.518], [-4.619, 2.133, 8.518], [-8.313, -5.866, 8.518], [-2.078, -1.467, 8.518], [-7.159, 5.733, 8.518], [-4.157, -2.933, 7.783], [-6.697, 0.667, 7.783], [-8.544, -3.333, 7.783], [-2.309, 1.067, 7.783], [-9.237, 4.266, 7.783], [-3.002, 8.666, 7.783], [-4.85, 4.666, 7.783], [-5.08, 7.2, 7.062], [-4.388, -0.4, 7.062], [-6.235, -4.4, 7.062], [-3.233, 11.199, 7.062], [-6.928, 3.2, 7.062], [-8.775, -0.8, 7.062], [-2.54, 3.6, 7.062]]}}], "notes_on_the_results": {"notes": ["the sheet is polar, so its ionisation energy and affinity are those of the side that faces the contact; on the free sheet's far side the vacuum level differs from that side's by +0.71 eV, in r²SCAN", "the sheet is chemically bound, by over 1 J/m², so mixed states may lie in its gap, and the barriers only say where the free sheet's edges would lie"]}, "run_times": ["starting structure from the learned potential PET-MAD, 2 runs (102 to 109 atoms): 76 to 102 s each on 16 vCPUs (AMD EPYC).", "r²SCAN+rVV10 relaxation in our DFT code, 2 runs (102 to 109 atoms): 279 to 609 s each on 60 vCPUs (AMD EPYC).", "r²SCAN+rVV10 single point in our DFT code, 2 runs (102 to 109 atoms): 154 to 194 s each on 60 vCPUs (AMD EPYC).", "r²SCAN+rVV10 single points on the whole and its two parts in our DFT code, 2 runs (102 to 109 atoms): 206 to 210 s each on 60 vCPUs (AMD EPYC)."]}